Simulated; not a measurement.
{"material": "amorphous Ge₃₄Si₃₀Te₃₆", "family": "selector and phase-change alloys", "design": {"base": "Si", "second": "Te", "second_percent": 36, "third": "Ge", "third_percent": 34, "fourth": null, "fourth_percent": 0}, "nominal_atomic_percent": {"Ge": 34.0, "Si": 30.0, "Te": 36.0}, "method": "One cell of this glass, which learned potentials quenched from the melt and DFT then relaxed. One cell's values scatter about the glass's. The melts were cooled under a load, which was chosen to bring six trial glasses near their measured densities. So fast a quench leaves more disorder than a real glass has, and the composition may really crystallise or unmix. VASP then calculated the cells in r²SCAN+rVV10 at one k-point, without spin. A cell counts as relaxed if no force is over 0.15 eV/Å. A learned potential proposes how the ions follow a strain or a field, and directions in which it slides are pinned. That can leave one cell's modulus a fifth too high. The moduli are Voigt's averages, an upper bound. Neighbours are counted within 0.4 Å of the sum of their covalent radii but not across four-membered rings, and their means are over the atoms. The mean bond length averages each kind of bond's median. The formation energy is from the elements' crystals and molecules, whose runs had their own cutoff and k-meshes, with no correction. The electrons' responses are plain r²SCAN's. The spectrum is of independent electrons on a finer mesh, with the empty bands raised by HSE06's shift. Tauc's line is fitted where α is 100,000 to 400,000 per cm. The index is at 1550 nm, from that spectrum alone. The index leaves out the defects' absorption, below the Tauc gap or under 0.25 eV in r²SCAN. A nearly gapless cell's index can be a fifth from the others'.", "check_against_measurements": {"summary": "Against measurements on chalcogenide films and glasses, this method's mean error, and its root-mean-square error in a change, were: density 3% low and 4% (32 cases, and 1 with no value); Young's modulus 14% low and 20% (32 cases); index 7% high and 11% (18 cases); dielectric constant κ 4% high and 24% (8 cases, and 2 with no value); Tauc gap 22% low and 29% (27 cases). Over amorphous materials of all sorts, they were 1% high and 2% for 50 bond lengths, and 1% high and 13% for 53 coordination numbers. Between like materials the Tauc gap did no better than predicting no change. There were too few cases to judge dielectric constant κ. No formation energy or thermal conductivity was compared.", "properties": {"density": {"bar": "met", "least_change_taken_as_resolved": "10%"}, "Young's modulus": {"bar": "missed, with an error in a change of 20%, against a bar of 13% and 44% for predicting no change", "least_change_taken_as_resolved": "22%"}, "refractive index": {"bar": "missed, with an error in a change of 11%, against a bar of 3.5% and 22% for predicting no change", "least_change_taken_as_resolved": "13%"}, "mean bond length": {"bar": "missed, with an error in a change of 2.7% among films, against a bar of 2% and 22% for predicting no change", "least_change_taken_as_resolved": "4%"}, "mean coordination number": {"bar": "missed, with an error in a change of 13% (15% among films), against a bar of 10% and 69% for predicting no change", "least_change_taken_as_resolved": "17%"}}, "failed": {"Tauc gap, between like materials": "an error in a change of 29%, against a bar of 9% and 24% for predicting no change"}}, "atoms_in_the_cell": {"Ge": 34, "Si": 30, "Te": 36}, "density_g_per_cm3": 4.755, "youngs_modulus_gpa": 47.46, "mean_coordination": 3.28, "mean_bond_length_angstrom": 2.537, "formation_energy_ev_per_atom": 0.111, "bulk_modulus_gpa": 31.896, "shear_modulus_gpa": 18.954, "failures": [], "structure_from_the_learned_potential": {"cubic_cell_side_angstrom": 14.079, "positions_angstrom": {"Ge": [[12.338, 6.411, 8.789], [5.307, 4.447, 0.367], [4.756, 13.429, 1.632], [3.652, 1.127, 12.517], [3.996, 4.599, 2.614], [1.115, 3.859, 4.691], [1.868, 9.622, 1.97], [3.941, 12.297, 6.266], [10.266, 5.135, 5.924], [9.932, 12.918, 8.81], [9.497, 6.378, 11.563], [4.616, 4.945, 6.481], [12.509, 0.522, 11.093], [8.896, 13.373, 5.184], [0.445, 12.406, 8.129], [5.023, 12.384, 10.535], [5.115, 12.323, 3.881], [2.845, 0.734, 2.468], [8.79, 8.419, 12.804], [13.53, 4.167, 8.846], [7.989, 12.588, 7.35], [12.003, 12.215, 7.633], [0.564, 11.152, 3.403], [0.795, 4.992, 6.892], [3.553, 8.44, 4.978], [12.288, 11.863, 14.006], [13.939, 13.502, 0.716], [11.395, 12.827, 5.291], [11.061, 13.051, 12.3], [0.751, 13.523, 2.973], [0.571, 13.786, 10.258], [13.271, 0.332, 4.583], [12.451, 2.299, 7.573], [7.606, 10.082, 7.005]], "Si": [[12.893, 3.191, 1.873], [10.632, 3.17, 1.392], [7.654, 5.087, 0.595], [13.163, 2.675, 4.131], [1.129, 11.886, 11.64], [0.342, 3.441, 10.99], [7.539, 11.938, 3.726], [4.911, 3.257, 12.309], [10.615, 11.013, 1.434], [3.823, 4.578, 10.753], [8.486, 0.158, 0.934], [8.419, 12.011, 1.547], [9.483, 0.681, 12.981], [12.718, 2.535, 12.369], [9.888, 11.565, 10.839], [10.709, 9.495, 9.948], [8.085, 10.575, 11.943], [13.814, 1.771, 0.229], [10.01, 7.26, 9.405], [13.648, 10.354, 12.63], [1.927, 1.68, 10.794], [11.313, 2.963, 5.529], [1.641, 5.354, 2.824], [12.613, 8.816, 11.141], [7.071, 3.162, 11.338], [6.308, 5.673, 8.197], [8.677, 4.359, 12.631], [9.521, 1.593, 4.748], [10.447, 2.846, 13.155], [8.995, 4.498, 2.459]], "Te": [[12.074, 6.458, 12.121], [4.447, 6.964, 0.051], [10.238, 6.35, 3.551], [0.987, 8.614, 13.794], [3.412, 2.462, 4.441], [11.067, 9.8, 7.464], [0.486, 0.715, 6.86], [1.168, 7.663, 3.691], [1.371, 10.528, 5.729], [5.405, 6.27, 4.182], [8.241, 9.645, 4.396], [4.926, 9.924, 7.025], [5.272, 6.63, 10.306], [3.352, 2.808, 8.943], [10.573, 8.603, 0.687], [8.259, 7.292, 7.491], [2.81, 10.738, 10.17], [4.477, 9.955, 2.69], [13.79, 5.411, 1.178], [10.657, 1.413, 9.336], [1.693, 5.397, 11.839], [2.107, 12.45, 13.913], [6.673, 11.382, 13.871], [2.73, 6.681, 7.349], [11.907, 10.657, 3.699], [12.744, 6.491, 6.143], [2.225, 2.406, 0.426], [7.148, 7.653, 0.723], [7.611, 0.655, 11.305], [5.747, 13.73, 8.042], [6.442, 1.46, 1.518], [0.153, 8.23, 9.337], [7.777, 3.404, 4.47], [7.559, 3.563, 8.855], [10.472, 0.829, 2.424], [6.465, 10.091, 10.13]]}}, "structure_relaxed_by_dft": {"cubic_cell_side_angstrom": 14.029, "positions_angstrom": {"Ge": [[12.183, 6.411, 8.717], [5.177, 4.53, 0.283], [4.877, 13.453, 1.896], [3.624, 1.065, 12.478], [4.044, 4.599, 2.585], [1.181, 3.79, 4.655], [2.281, 9.594, 1.294], [3.934, 12.62, 6.497], [10.304, 5.135, 5.869], [9.909, 12.784, 8.702], [9.356, 6.365, 11.498], [4.595, 4.973, 6.293], [12.503, 0.482, 11.01], [9.072, 13.371, 5.319], [0.804, 12.299, 8.029], [4.816, 12.413, 10.621], [5.372, 12.854, 4.311], [2.862, 0.766, 2.485], [8.664, 8.399, 12.782], [13.423, 4.18, 8.787], [7.816, 12.672, 7.379], [12.158, 12.066, 7.671], [1.738, 10.992, 3.36], [0.728, 4.998, 6.793], [3.366, 8.554, 5.229], [12.176, 11.827, 13.999], [13.964, 13.288, 0.838], [11.505, 12.676, 5.321], [11.061, 12.992, 12.217], [0.965, 13.307, 3.087], [0.606, 13.711, 10.203], [13.364, 0.192, 4.63], [12.375, 2.299, 7.522], [7.456, 10.157, 7.135]], "Si": [[12.856, 3.047, 1.858], [10.594, 3.08, 1.366], [7.539, 4.996, 0.563], [13.232, 2.515, 4.085], [1.036, 11.77, 11.625], [0.327, 3.454, 10.941], [7.652, 12.027, 3.881], [4.852, 3.211, 12.254], [10.531, 10.933, 1.529], [3.765, 4.557, 10.717], [8.479, 0.11, 0.868], [8.361, 11.974, 1.637], [9.475, 0.645, 12.876], [12.7, 2.476, 12.332], [9.809, 11.519, 10.782], [10.527, 9.448, 9.768], [8.004, 10.596, 11.974], [13.785, 1.606, 0.239], [9.785, 7.237, 9.303], [13.403, 10.315, 12.554], [1.899, 1.672, 10.773], [11.385, 2.98, 5.42], [1.68, 5.295, 2.804], [12.4, 8.828, 11.025], [7.009, 3.085, 11.266], [6.271, 5.538, 8.083], [8.609, 4.302, 12.535], [9.637, 1.561, 4.653], [10.415, 2.825, 13.067], [8.9, 4.373, 2.421]], "Te": [[11.939, 6.442, 12.006], [4.386, 7.068, 13.978], [10.087, 6.294, 3.433], [0.375, 8.457, 13.855], [3.536, 2.485, 4.45], [11.023, 9.732, 7.299], [0.527, 0.802, 6.906], [1.357, 7.645, 3.424], [1.087, 10.166, 5.76], [5.417, 6.318, 4.072], [7.936, 9.622, 4.44], [4.769, 10.17, 7.2], [5.315, 6.522, 10.217], [3.254, 2.852, 8.891], [10.536, 8.537, 0.602], [8.091, 7.193, 7.397], [2.686, 10.618, 10.11], [4.44, 10.57, 3.29], [13.723, 5.279, 1.237], [10.624, 1.332, 9.289], [1.635, 5.478, 11.76], [2.189, 12.23, 13.849], [6.579, 11.314, 13.941], [2.696, 6.637, 7.326], [11.914, 10.614, 3.667], [12.702, 6.55, 6.043], [2.189, 2.378, 0.407], [7.082, 7.624, 0.77], [7.608, 0.587, 11.181], [5.523, 13.921, 8.238], [6.461, 1.539, 0.998], [0.057, 8.232, 9.279], [7.694, 3.146, 4.348], [7.512, 3.429, 8.766], [10.52, 0.709, 2.334], [6.354, 10.171, 10.168]]}}, "run_times": ["melt and quench on a learned NEP in LAMMPS, and an anneal on PET-MAD-S 1.6, 6 runs (100 atoms): 837 to 1,105 s each on 4 vCPUs (AMD EPYC, Intel Xeon).", "r²SCAN+rVV10 relaxation in VASP, 6 runs (100 atoms): 405 to 757 s each on 16 vCPUs (AMD EPYC, Intel Xeon).", "r²SCAN response to a field in VASP, 4 runs (100 atoms): 2,141 to 5,969 s each on 16 vCPUs (AMD EPYC, Intel Xeon).", "r²SCAN+rVV10 force constants in VASP, 4 runs (100 atoms): 359 to 680 s each on 16 vCPUs (AMD EPYC, Intel Xeon).", "r²SCAN+rVV10 elastic constants in VASP, 6 runs (100 atoms): 793 to 1,011 s each on 16 vCPUs (AMD EPYC).", "HSE06 levels in VASP, 4 runs (100 atoms): 165 to 191 s each on 16 vCPUs (AMD EPYC).", "r²SCAN optical spectrum in VASP, 4 runs (100 atoms): 413 to 854 s each on 16 vCPUs (AMD EPYC)."]}